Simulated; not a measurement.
{"formula": "Er4OsBr4", "space_group": "C2/c", "property": "Mössbauer parameters", "of": {"nucleus": "189Os"}, "method": {"name": "r²SCAN+rVV10", "program": "our DFT code", "known_error": "These runs use's own PAW data, which differ from the ground state's."}, "notes": ["The parameters are for atoms at rest. Velocities are for the γ ray of 36.2 keV. The coupling is eQVzz, for the ground level's tabulated quadrupole moment Q of +860 mb (Stone, IAEA, INDC(NDS)-0833, 2021).", "The isomer shift is against a source of ¹⁸⁹Ir, from the density at the nucleus by a straight line that is fitted to the measured shifts of 5 sites. So few sites, none of them in an alloy, make the known error itself unsure, and three of them are complex ions, which we calculated in salts of our own choice. We haven't compared this nucleus's calculated couplings with measured ones. Any hyperfine field from the 4f moments of Er is left out.", "Spin–orbit coupling is left out, which can move the gradients at and beside Os. In our tests it moved some heavy elements' by next to nothing, and Bi's in Bi₂Se₃ by over half.", "The remaining notes are on the crystal's structure and ground state.", "Er is calculated as trivalent, with its 4f electrons held in the core, so their moment and levels are left out. Its PAW file is pslibrary's, regenerated with an added f projector that was set by agreement with VASP.", "With spin–orbit coupling a gap in r²SCAN+rVV10 is usually too narrow, so it needn't be nearer the real one than the gap without.", "The ground state's values with spin–orbit coupling are our DFT code's without it, plus the changes that VASP finds in r²SCAN, since our DFT code can't add it with our PAW files that hold 4f electrons in the core."], "caution": "The crystal's structure or ground state is in some doubt; see the notes after the results.", "values": {"sites": {"Os": {"isomer_shift_mm_per_s": -1.48, "quadrupole_coupling_mm_per_s": 13.67, "Vzz_1e21_V_per_m2": 19.2, "asymmetry": 0.02, "Vzz_axis": "along c"}}}, "structure": {"cell": {"a": 12.355, "b": 12.25, "c": 6.475, "beta": 90.95}, "sites": [["Er", "8f", 0.0762, 0.1753, 0.49], ["Er", "8f", 0.1743, 0.0761, 0.0102], ["Os", "4e", 0, 0.9942, 0.25], ["Br", "8f", 0.1184, 0.3045, 0.0938], ["Br", "8f", 0.1926, 0.3884, 0.5956]], "relaxed_in": "r²SCAN+rVV10", "starting_structure": "a calculated one from the Materials Project"}, "ground_state": {"method": "r²SCAN+rVV10", "program": "our DFT code", "energy_above_hull_meV_per_atom": 0, "magnetic_order_without_4f_moments": "none"}, "notes_on_the_results": {"notes": ["By Löwdin's projections in our DFT code, Os's d orbitals hold 6.96 electrons, and dxy + dx²−y² − (dxz + dyz)/2 − dz² is +0.03, with z along the axis of Vzz. These counts move charge from anions to cations, so they compare only between sites with like neighbours, and to about 0.03 electron. A positive imbalance makes Vzz more positive, but uneven p orbitals, which aren't counted, often outweigh it.", "The remaining notes are on the crystal's structure and ground state.", "The ground state's band edges weren't searched for again with spin–orbit coupling, so its gap with that may be too wide.", "At its size, the gap in r²SCAN+rVV10 is typically 20 to 40% too narrow, by our tests, and can be under half the real one."]}, "run_times": {"this_property": ["Our DFT code, r²SCAN+rVV10 single point with electric field gradients (18 atoms, 72 k-points): 54 s on 4 vCPUs (Intel Xeon).", "Our DFT code, r²SCAN+rVV10 single point (18 atoms, 72 k-points): 21 s on 16 vCPUs (Intel Xeon).", "Together these used 9.2 vCPU-minutes."]}}